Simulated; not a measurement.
{"formula": "BaNdCo2O5", "space_group": "P4/mmm", "property": "band gap", "method": {"name": "HSE06, without phonons or spin–orbit coupling", "program": "our DFT code", "known_error": "In our tests HSE06 left no gap in two magnets that are measured to have one of about 1 eV or more."}, "notes": ["The calculation keeps the crystal's symmetry, so it could miss a gap that needs orbitals or charges to order, or atoms to pair.", "The remaining notes are on the crystal's structure and ground state.", "A real form can lie above another if it is made at high pressure or temperature. DFT can also misrank two forms, as r²SCAN puts rutile above anatase, and hcp Co above bcc.", "Nd is calculated as trivalent, with its 4f electrons held in the core, so their moment and levels are left out. Its PAW file is pslibrary's, regenerated with an added f projector that was set by agreement with VASP.", "r²SCAN+U can choose the wrong magnetic order, or give one to a crystal that really has none.", "With a U, an order of the d orbitals can distort a crystal far more than it really does."], "caution": "Some of these results are doubtful; see the notes after them.", "values": {"band_gap_eV": 0.0, "sizes_of_the_largest_moments_within_atomic_spheres_μB": {"Co": 2.23}}, "structure": {"cell": {"a": 3.928, "c": 7.66}, "sites": [["Ba", "1a", 0, 0, 0], ["Nd", "1b", 0, 0, 0.5], ["Co", "2h", 0.5, 0.5, 0.2555], ["O", "1c", 0.5, 0.5, 0], ["O", "4i", 0, 0.5, 0.3037]], "relaxed_in": "r²SCAN+U (U = 2.3 eV on Co)", "starting_structure": "a measured one from the Crystallography Open Database"}, "ground_state": {"method": "r²SCAN+U", "program": "our DFT code", "energy_above_hull_meV_per_atom": 15, "band_gap_eV": 0.0, "magnetic_order_without_4f_moments": "antiferromagnetic"}, "notes_on_the_results": {"notes": ["HSE06's state is the lower of two that were found with the d or f orbitals filled differently, by 45 meV per atom.", "The remaining notes are on the crystal's structure and ground state.", "The crystal's relaxation began in space group Pmmm with 9 atoms in the primitive cell, and ended within 0.03 Å of the higher symmetry of space group P4/mmm.", "Another structure of this formula, one from the Materials Project in space group Fmmm, lies 15 meV per atom below the crystal.", "The crystal comes out as a metal with its U, which suits insulators: a U favours moments, and an order of charges or orbitals that would open a gap can be missed."]}, "run_times": {"this_property": ["Our DFT code, HSE06 single point with band energies, 2 runs (9 atoms, 128 k-points, bands at 7 k-points, spin-polarised): 6.6 to 8.1 min each on 16 vCPUs (AMD EPYC).", "Our DFT code, PBEsol+U single point, 2 runs (9 atoms, 18 k-points, spin-polarised): 9 to 10 s each on 4 vCPUs (AMD EPYC).", "Our DFT code, PBEsol+U search for the lowest filling of the orbitals (9 atoms, 18 k-points, spin-polarised, light settings): 96 s on 4 vCPUs (AMD EPYC).", "Together these used 4.0 vCPU-hours."]}}